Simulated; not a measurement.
{"what": "The passage of one Se atom through monolayer 1H-MoS₂ with O in place of one S of the upper face.", "series": ["Non-metal atoms through monolayer 1H-MoS₂ with O in place of one S of the upper face (the atom changes)", "Se atoms through openings in monolayer 1H-MoS₂ (the opening changes)", "Se atoms through sheets with O in place of one chalcogen of the upper face (the sheet changes)"], "method": "Plane-wave PAW DFT in VASP 6.6.1, with Gaussian smearing of 0.01 eV, and a correction of the energy for the cell's dipole. Structures, and every value that names no other method, are from r²SCAN+rVV10 on Γ alone, at its own lattice constant. Structures, paths and vibrations are on quicker settings (450 eV, coarser grids and softer datasets), and the values under energies are single points at 500 eV. At each minimum and top the next lower total moment was tried too. So was the next higher, if the free guest and the empty sheet have that much, if moments were opposed, or if the gap for turning a spin was under 1.2 eV. Where a low-lying state had two or more unpaired electrons on separate atoms, one start with those opposed was tried as well. The values of HSE06+D3(BJ), rev-vdW-DF2, RPBE+D3(0) are single points at those structures, from r²SCAN+rVV10's lowest spin state and any of another total within 0.4 eV, and not their own minima or saddles. D3 is added by the library dftd3, with no three-body term. Each value under energies includes the change that r²SCAN+rVV10 gave on a shifted 2×2 k-mesh. The periodic cell is neutral, with one guest, and the sheet free-standing, with no substrate or field. Spin is collinear, with no spin–orbit coupling. Energies are static, with no zero-point or thermal terms, except where they say so.", "search": "The learned potential PET-MAD-S 1.6 proposed the structures: it dropped the atom on up to ten spots of each face (or of one, where they're alike) and put it at 16 random places in the sheet, all within 2.4 Å of the defect's middle, and relaxed 14 ways through, of which 2 had their minima relaxed in DFT. The minima and tops given here were then relaxed in r²SCAN+rVV10, with every atom free and the cell fixed, by our own optimiser. A hop's images were roughly relaxed across it, each with a spring to its proposed place, and its saddle was then converged with no spring. A saddle's order was tested only in the guest's own vibrations. The atom was also dropped into the widest channel in r²SCAN+rVV10 itself, and straight over the potential's best landing if that lay within the sheet and no other drop had reached it. The path is the lowest over all those hops, which may be joined through copies by symmetry. Hops that looked far lower than the highest weren't climbed. No path was tried on which the atom stays behind in place of one of the sheet's, or carries one away, so a lower route may exist.", "lab_check": "This kind missed its only measured barrier: r²SCAN+rVV10 gives 4.2 eV for H through flat graphene, four times the 1.0 eV that one lab infers for it (Sun et al., arXiv:1912.09220), perhaps of another process. H's binding to graphene is within 3% of a value inferred from its lifetime on graphite, and Si's bond in graphene's vacancy within 4% of its imaged length. Six of seven observed sites or moments are right. The exception is H on h-BN, which is seen on B in a thin film, and here rests unbonded. Nothing is checked for the chalcogenides, or for a barrier at a defect.", "known_errors": "The search can miss a lower path or minimum. Two random cases that were searched again, harder and from another seed, gave the same within 1 meV, which is too few to say how often. The cell's size is still untested for atoms. The other functionals are at the main one's lattice constant, so part of their spread is strain. In graphene and h-BN, RPBE gains about 0.8 eV for each Å by which the sheet's bonds lengthen in all, which can be most of a low barrier, and rev-vdW-DF2 a third of that. ", "definitions": "A minimum counts if the guest has pulled none of the sheet's atoms from its place and lies within 3.2 Å of the defect's axis, or else only where no other was found. A landing is the lowest such one that an atom dropped from that side relaxed into, which can lie within the sheet, or any lower one on the paths at over 2.1 Å from the middle on that side, if the way from there has the same top. A barrier is the path's top over that landing, so it leaves out the energy to get away again afterwards. The binding energy is the free atom's and the empty sheet's, less that of the deepest minimum that counts, which needn't lie on the path. A height is over the sheet's middle plane, as that lies about the atom.", "empty_sheet": {"cell": "Mo27S53O1", "lattice_constant_A": 3.176, "faces_are_alike": false, "widest_straight_channel_radius_to_the_nuclei_A": 1.78, "cell_moment_muB": 0, "gap_between_the_cells_levels_at_Γ_eV": {"r²SCAN+rVV10": 1.69, "HSE06+D3(BJ)": 2.12}, "about": "It was relaxed from the lowest form that an earlier search, in our DFT code, had found from starts near the plain cut. One whose atoms have hopped to other sites could be lower.", "largest_move_as_the_opening_relaxed_A": 0.17}, "free_atom_moment_muB": {"r²SCAN+rVV10": 2.0, "HSE06+D3(BJ)": 2.0, "rev-vdW-DF2": 2.0, "RPBE+D3(0)": 2.0}, "outcome": "In r²SCAN+rVV10 the top lies 5.8 eV over the free atom, so a landed atom leaves the sheet more easily than it passes, unless leaving has as high a barrier, which wasn't calculated.", "energies": {"barrier_from_above_eV": {"r²SCAN+rVV10": 7.28, "HSE06+D3(BJ)": 6.45, "rev-vdW-DF2": 6.84, "RPBE+D3(0)": 7.43}, "barrier_from_below_eV": {"r²SCAN+rVV10": 7.28, "HSE06+D3(BJ)": 6.44, "rev-vdW-DF2": 6.84, "RPBE+D3(0)": 7.42}, "binding_energy_eV": {"r²SCAN+rVV10": 1.49, "HSE06+D3(BJ)": 1.58, "rev-vdW-DF2": 1.62, "RPBE+D3(0)": 1.49}, "top_over_the_free_atom_eV": {"r²SCAN+rVV10": 5.79, "HSE06+D3(BJ)": 4.87, "rev-vdW-DF2": 5.21, "RPBE+D3(0)": 5.93}, "deepest_minimum_over_an_adatom_on_the_perfect_sheet_eV": {"r²SCAN+rVV10": 0.01, "HSE06+D3(BJ)": 0.03, "rev-vdW-DF2": 0.02, "RPBE+D3(0)": 0.03}, "top_over_an_adatom_on_the_perfect_sheet_eV": {"r²SCAN+rVV10": 7.29, "HSE06+D3(BJ)": 6.47, "rev-vdW-DF2": 6.86, "RPBE+D3(0)": 7.45}}, "agreement": {"barrier_from_above": "The 4 functionals span 0.98 eV (13% of r²SCAN+rVV10's value), and agree on the sign.", "binding_energy": "The 4 functionals span 0.13 eV (9% of r²SCAN+rVV10's value), and agree on the sign.", "top_over_the_free_atom": "The 4 functionals span 1.06 eV (18% of r²SCAN+rVV10's value), and agree on the sign."}, "the_guest's_vibrations_per_cm": {"about": "Harmonic, and negative where imaginary. The sheet is held still, so the top's lowest, which is taken as the one along the path, can be real. Those under about 100, or 200 for H, are within the noise.", "at_the_landing_from_above": [56, 63, 255], "at_the_top": [89, 147, 300]}, "what_zero_point_energy_would_add_to_the_barrier_eV": 0.0, "rates": {"about": "Passages a second of an atom at the upper landing, by harmonic transition-state theory with no tunnelling: the prefactor times exp(−barrier/kT). The prefactor has only the guest's own vibrations and zero-point energy, with the sheet held still and soft or imaginary modes taken as at least 50 cm⁻¹, so it's rough, by a factor of ten or more. It leaves out getting away on the far side, and the atom's leaving, pairing or etching the sheet by easier ways.", "at_25_C": {"log10_of_the_prefactor_per_s": 11.8, "log10_of_the_rate_per_s": {"r²SCAN+rVV10": -111.3, "HSE06+D3(BJ)": -97.3, "rev-vdW-DF2": -103.8, "RPBE+D3(0)": -113.8}, "spread_in_decades": 16.6}, "at_400_C": {"log10_of_the_prefactor_per_s": 11.8, "log10_of_the_rate_per_s": {"r²SCAN+rVV10": -42.7, "HSE06+D3(BJ)": -36.5, "rev-vdW-DF2": -39.4, "RPBE+D3(0)": -43.8}, "spread_in_decades": 7.3}}, "landing_from_above": {"height_A": 3.59, "nearest_neighbours_A": {"S": [2.08]}, "moment_in_the_guest's_paw_sphere_muB": 0.0, "guest_bader_charge_e": -0.04, "largest_move_of_a_sheet_atom_A": 0.04, "cell_moment_muB": 0, "gap_between_the_cells_levels_at_Γ_eV": {"r²SCAN+rVV10": 1.55, "HSE06+D3(BJ)": 1.97}}, "landing_from_below": {"height_A": -3.73, "nearest_neighbours_A": {"S": [2.07]}, "moment_in_the_guest's_paw_sphere_muB": 0.0, "guest_bader_charge_e": -0.02, "largest_move_of_a_sheet_atom_A": 0.05, "cell_moment_muB": 0, "gap_between_the_cells_levels_at_Γ_eV": {"r²SCAN+rVV10": 1.66, "HSE06+D3(BJ)": 2.06}}, "top_of_the_path": {"height_A": 0.23, "nearest_neighbours_A": {"S": [2.27], "Mo": [2.39, 2.43, 2.62]}, "moment_in_the_guest's_paw_sphere_muB": 0.0, "guest_bader_charge_e": 0.03, "largest_move_of_a_sheet_atom_A": 1.59, "sheet_bonds_opened": ["Mo–O from 2.07 to 4.37 Å", "Mo–S from 2.41 to 3.76 Å"], "sheet_bonds_made": ["Mo–S from 4.07 to 2.54 Å", "Mo–S from 4.03 to 2.53 Å"], "cell_moment_muB": 0, "gap_between_the_cells_levels_at_Γ_eV": {"r²SCAN+rVV10": 0.46, "HSE06+D3(BJ)": 0.94}, "energy_of_deforming_the_sheet_alone_eV": 7.41}, "path": {"about": "From above to below, in r²SCAN+rVV10 on the quicker settings and the coarser mesh. Energies count from the landing from above, and the images' include the smearing's entropy. Images are only roughly relaxed, on springs, and can lie a few per cent over a saddle. Of two humps in a hop that mirror each other only one was climbed.", "steps": [{"minimum_eV": 0.0, "height_A": 3.59, "nearest_neighbours_A": {"S": [2.08]}}, {"hop": "not climbed, as it looked far lower than the highest"}, {"minimum_eV": 1.51, "height_A": 2.0, "nearest_neighbours_A": {"O": [1.73], "Mo": [2.58, 2.58]}}, {"hop": "climbed", "top_eV": 7.16, "images_height_A": [2.0, 2.08, 2.14, 2.35, 2.27, 1.95, 1.59, 1.36, 0.98, 0.23, -0.16, -0.52, -1.29, -1.76, -1.89, -2.32, -2.63, -3.03, -3.4, -3.61, -3.69, -3.73], "images_eV": [1.51, 1.94, 2.19, 1.76, 1.82, 2.6, 4.2, 5.42, 6.18, 7.16, 7.05, 7.03, 6.2, 5.66, 4.62, 3.09, 2.15, 2.0, 1.82, 0.56, 0.12, 0.0], "images_cell_moment_muB": [0.0, 0.0, 0.0, 0.0, 0.0, 0.0, 0.0, 0.0, 0.0, 0.0, 0.0, 0.0, 0.0, 0.0, 0.0, 0.0, 0.0, 0.0, 0.0, 0.0, 0.0, 0.0], "its_dips_relaxed": [{"minimum_eV": 1.71, "height_A": 2.36, "nearest_neighbours_A": {"O": [1.81], "Mo": [2.59]}}]}, {"minimum_eV": 0.0, "height_A": -3.73, "nearest_neighbours_A": {"S": [2.07]}}], "crosses_this_far_from_the_axis_A": 1.4}, "structures": {"about": "Cartesian positions in Å, from r²SCAN+rVV10, of the guest and then of 24 of the sheet's atoms about its way.", "cell": [[14.29, 8.25, 0.0], [-14.29, 8.25, 0.0], [0.0, 0.0, 17.0]], "empty": ["Mo 3.16 -1.82 -0.02", "Mo 1.52 0.88 -0.07", "S 3.10 0.01 1.53", "S 3.17 0.01 -1.58", "Mo 4.74 0.92 0.00", "Mo -1.52 0.88 -0.07", "O 0.00 0.00 1.02", "S 0.00 0.00 -1.73", "Mo -3.17 3.65 0.00", "S -1.56 2.68 1.53", "S -1.60 2.74 -1.58", "Mo 0.00 3.65 -0.02", "S 1.56 2.68 1.53", "S 1.60 2.74 -1.58", "S 0.00 5.47 1.56", "Mo 3.17 3.65 0.00", "Mo -3.16 -1.82 -0.02", "S -1.55 -2.69 1.53", "S -1.58 -2.75 -1.58", "Mo 0.00 -1.76 -0.07", "S 1.55 -2.69 1.53", "S 1.58 -2.75 -1.58", "S -3.10 0.01 1.53", "S -3.17 0.01 -1.58"], "landing_from_above": ["Se 1.55 2.65 3.57", "Mo 3.16 -1.82 -0.03", "Mo 1.53 0.85 -0.09", "S 3.09 0.00 1.53", "S 3.18 0.00 -1.60", "Mo 4.74 0.92 0.00", "Mo -1.52 0.88 -0.08", "O 0.00 -0.01 1.01", "S -0.01 -0.01 -1.74", "Mo -3.17 3.65 0.00", "S -1.55 2.69 1.53", "S -1.61 2.74 -1.59", "Mo -0.03 3.66 -0.03", "S 1.56 2.69 1.49", "S 1.60 2.75 -1.57", "S 0.00 5.47 1.56", "Mo 3.20 3.67 -0.01", "Mo -3.16 -1.82 -0.02", "S -1.55 -2.69 1.53", "S -1.58 -2.76 -1.58", "Mo 0.00 -1.76 -0.08", "S 1.54 -2.69 1.53", "S 1.58 -2.76 -1.58", "S -3.10 0.01 1.53", "S -3.17 0.01 -1.58"], "landing_from_below": ["Se 0.00 0.00 -3.76", "Mo 3.15 -1.82 -0.02", "Mo 1.56 0.90 -0.06", "S 3.12 0.00 1.54", "S 3.18 0.02 -1.58", "Mo 4.75 0.92 0.00", "Mo -1.56 0.90 -0.06", "O 0.00 0.00 0.97", "S 0.00 0.00 -1.68", "Mo -3.17 3.65 0.00", "S -1.56 2.70 1.54", "S -1.60 2.74 -1.58", "Mo 0.00 3.64 -0.02", "S 1.56 2.70 1.54", "S 1.60 2.74 -1.58", "S 0.00 5.47 1.56", "Mo 3.17 3.66 0.00", "Mo -3.15 -1.82 -0.02", "S -1.56 -2.70 1.54", "S -1.57 -2.76 -1.58", "Mo 0.00 -1.80 -0.06", "S 1.55 -2.70 1.54", "S 1.57 -2.76 -1.58", "S -3.12 0.00 1.54", "S -3.18 0.02 -1.58"], "top_of_the_path": ["Se 0.56 1.22 0.25", "Mo 3.19 -1.91 0.00", "Mo 2.88 1.70 -0.06", "S 3.37 -0.06 1.55", "S 3.31 -0.09 -1.59", "Mo 5.09 0.66 -0.05", "Mo -1.81 0.68 0.12", "O -0.62 -0.51 1.34", "S -0.11 -0.10 -1.47", "Mo -3.18 3.62 0.04", "S -1.61 2.71 1.62", "S -1.62 2.63 -1.46", "Mo 0.02 3.77 0.00", "S 1.72 3.13 1.61", "S 1.72 3.15 -1.66", "S 0.01 5.59 1.55", "Mo 3.21 4.14 -0.04", "Mo -3.30 -1.91 0.01", "S -1.74 -2.89 1.59", "S -1.69 -2.82 -1.57", "Mo -0.18 -1.96 0.06", "S 1.54 -2.72 1.56", "S 1.52 -2.74 -1.53", "S -3.37 -0.14 1.66", "S -3.29 -0.08 -1.55"]}, "run_times": ["r²SCAN+rVV10 relaxations of the perfect sheet's unit in VASP, at eight lattice constants (3 atoms): 1,317 s on 8 vCPUs (AMD EPYC).", "r²SCAN+rVV10 relaxation in VASP, with any trials of other spin states, 13 runs (81 to 82 atoms): 361 to 8,489 s each on 32 vCPUs (AMD EPYC, Intel Xeon).", "a search for resting places and paths, by the learned potential PET-MAD-S 1.6 (82 atoms): 962 s on 8 vCPUs (Intel Xeon).", "r²SCAN+rVV10 relaxation of one image across its path, in VASP, 42 runs (82 atoms): 1,083 to 9,088 s each on 16 vCPUs (AMD EPYC, Intel Xeon).", "r²SCAN+rVV10 search for the lowest crossing of two spin states, in VASP (82 atoms): 18,813 s on 32 vCPUs (Intel Xeon).", "r²SCAN+rVV10 search for a saddle in VASP, with the guest's vibrations and any trials of other spin states there, 4 runs (82 atoms): 3,226 to 16,307 s each on 32 vCPUs (AMD EPYC, Intel Xeon).", "single points in VASP, with any trials of other spin states, by r²SCAN+rVV10, rev-vdW-DF2, RPBE+D3(0), 4 runs (81 to 82 atoms): 2,728 to 9,221 s each on 16 vCPUs (AMD EPYC).", "single points in VASP, with any trials of other spin states, by r²SCAN+rVV10, HSE06+D3(BJ), 4 runs (81 to 82 atoms): 2,562 to 7,756 s each on 32 vCPUs (AMD EPYC, Intel Xeon).", "single points in VASP, with any trials of other spin states, by r²SCAN+rVV10 (81 atoms): 5,502 s on 16 vCPUs (AMD EPYC).", "the guest's vibrations by finite differences, in r²SCAN+rVV10, in VASP (82 atoms): 1,676 s on 16 vCPUs (AMD EPYC).", "single points in VASP, with any trials of other spin states, by r²SCAN+rVV10, rev-vdW-DF2, RPBE+D3(0) (1 atoms): 779 s on 8 vCPUs (AMD EPYC).", "single points in VASP, with any trials of other spin states, by r²SCAN+rVV10, HSE06+D3(BJ) (1 atoms): 484 s on 8 vCPUs (Intel Xeon).", "single points in VASP, with any trials of other spin states, by r²SCAN+rVV10 (1 atoms): 141 s on 8 vCPUs (AMD EPYC)."]}